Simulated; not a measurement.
{"material": "amorphous AlLaO₃ on Si", "family": "amorphous insulators on silicon, germanium and other cubic channels", "design": {"channel": "Si", "host": "Al", "guest": "La", "share": 0.5, "nitrogen": 0}, "what": "one periodic stack of amorphous AlLaO₃ and Si(001), with two interfaces", "formula": "Al23La23O85Si88", "method": "A stack is periodic, with two abrupt interfaces on Si(001), and has no native oxide, interlayer, hydrogen or fixed charge. The insulator has just enough extra anions to take the electrons of the faces' cut bonds. The insulator was melted and quenched between the faces by the learned potential PET-MAD, with every mass set to 25 u, under restraints that keep the channel whole, its back bonds free of anions, the anions apart and the film unpolarised. Then r²SCAN relaxed it for up to about eight steps at one k-point, with the channel's inner planes held, and lined up the two sides by the potentials at their atoms. The insulator's edges are medians over 6 cells of the glass alone, which PET-MAD quenched and r²SCAN relaxed. They are from PBE0 with 1/ε∞ of exact exchange, in one snapshot of PET-MAD's zero-point and 300 K vibrations. The channel's edges are HSE06's at r²SCAN's lattice, with the valence edge raised as spin–orbit coupling raises r²SCAN's. The code is our DFT code, but for the channel's lattice and spin–orbit shift and the glass's ε∞, which are VASP's.", "check_against_measurements": {"summary": "This method failed its check, against internal photoemission from one group on 12 channels and photoemission from seven groups on silicon. Between channels, a change in the insulator's conduction edge over the channel's valence edge was 0.68 eV off (root mean square), where 0.5 was allowed and predicting no change gives 0.70. A change of insulator was 0.69 eV off for electrons, against 0.64, and 0.87 for holes, against 0.92. Without silica, both were about twice as far off as predicting no change. Against internal photoemission, the conduction edges of insulators other than silica lay 0.5 eV too low on silicon, on average, and 0.5 eV too high on germanium. Barriers for holes were 0.7 eV too high on average, and Al₂O₃'s and HfO₂'s on silicon 0.9 to 2.3 eV too high. Nine of the alloy channels weren't compared, SiGe among them. The channel's gap, which the barrier for electrons subtracts, is unchecked, as are the density, the permittivity and the bonds.", "properties": {}}, "caveats": ["The potential feels no long-range field, and it sets where the ions near the interface end up, and so the interface's dipole. Melting eight pairs again in r²SCAN moved their mean barriers by up to 0.7 eV, and the standard errors leave that out.", "A stack has a gap if r²SCAN gives it over 0.3 eV at its one k-point. The others are averaged in, and the mean is unsound if they are the majority.", "By our own rule, a cell is partly crystallised if its cations' strongest Bragg peak is over half a perfect crystal's. Glassy ones have 0.15 to 0.4 of it, and some lie between.", "The hybrid's gaps of these glasses can miss those of real films by about 2 eV either way. Silica's is 9.9 eV against a measured 8.9 (Afanas'ev and Stesmans, 2000)."], "against_photoemission": "In this design's mean, the insulator's conduction edge over the channel's valence edge is 0.14 eV above one group's measured value, and the barrier for holes is 0.30 eV above what follows from that group's gap of the insulator.", "this_stack": {"electron_barrier_ev": 1.805, "hole_barrier_ev": 3.224, "r2scan_gap_at_one_k_point_ev": 1.181}, "mean_of_all_stacks": {"electron_barrier_ev": 2.124, "hole_barrier_ev": 2.901, "percent_with_a_gap": 100.0}, "partly_crystallised": false, "strongest_bragg_peak_of_the_cations": 0.2, "mean_atom_of_the_channel_faces": {"bonds_to_insulator_anions": 2.0, "bonds_to_insulator_cations": 0.0, "bonds_along_the_face": 0.0, "share_with_under_four_bonds": 0.0}, "largest_force_left_ev_angstrom": 0.076, "quench_ps": 13.8, "structure_from_learned_potential": {"lattice_angstrom": [[10.88, 0.0, 0.0], [0.0, 10.88, 0.0], [0.0, 0.0, 31.635]], "sites_fractional": [["Si", 0.0345, 0.0301, 0.4361], ["Si", 0.2446, 0.2335, 0.4282], ["Si", 0.9903, 0.4814, 0.4277], ["Si", 0.2882, 0.774, 0.4332], ["Si", 0.4926, 0.9839, 0.426], ["Si", 0.7891, 0.2706, 0.426], ["Si", 0.5278, 0.522, 0.4351], ["Si", 0.7327, 0.7355, 0.4298], ["Si", 0.1305, 0.372, 0.3862], ["Si", 0.3782, 0.1223, 0.3851], ["Si", 0.1323, 0.8772, 0.3923], ["Si", 0.3818, 0.6228, 0.3901], ["Si", 0.6305, 0.3767, 0.3897], ["Si", 0.8909, 0.1217, 0.3873], ["Si", 0.6296, 0.872, 0.3846], ["Si", 0.877, 0.6259, 0.3882], ["Si", 0.0044, 0.2511, 0.3428], ["Si", 0.2496, 0.9983, 0.3441], ["Si", 0.0036, 0.7539, 0.3467], ["Si", 0.2533, 0.5022, 0.3453], ["Si", 0.5031, 0.2532, 0.345], ["Si", 0.7553, 0.0021, 0.3446], ["Si", 0.5002, 0.7483, 0.3436], ["Si", 0.7513, 0.5024, 0.3444], ["Si", 0.125, 0.125, 0.3009], ["Si", 0.375, 0.375, 0.3009], ["Si", 0.125, 0.625, 0.3009], ["Si", 0.375, 0.875, 0.3009], ["Si", 0.625, 0.125, 0.3009], ["Si", 0.875, 0.375, 0.3009], ["Si", 0.625, 0.625, 0.3009], ["Si", 0.875, 0.875, 0.3009], ["Si", 0.0, 0.0, 0.2579], ["Si", 0.25, 0.25, 0.2579], ["Si", 0.0, 0.5, 0.2579], ["Si", 0.25, 0.75, 0.2579], ["Si", 0.5, 0.0, 0.2579], ["Si", 0.75, 0.25, 0.2579], ["Si", 0.5, 0.5, 0.2579], ["Si", 0.75, 0.75, 0.2579], ["Si", 0.125, 0.375, 0.2149], ["Si", 0.375, 0.125, 0.2149], ["Si", 0.125, 0.875, 0.2149], ["Si", 0.375, 0.625, 0.2149], ["Si", 0.625, 0.375, 0.2149], ["Si", 0.875, 0.125, 0.2149], ["Si", 0.625, 0.875, 0.2149], ["Si", 0.875, 0.625, 0.2149], ["Si", 0.0, 0.25, 0.172], ["Si", 0.25, 0.0, 0.172], ["Si", 0.0, 0.75, 0.172], ["Si", 0.25, 0.5, 0.172], ["Si", 0.5, 0.25, 0.172], ["Si", 0.75, 0.0, 0.172], ["Si", 0.5, 0.75, 0.172], ["Si", 0.75, 0.5, 0.172], ["Si", 0.125, 0.125, 0.129], ["Si", 0.375, 0.375, 0.129], ["Si", 0.125, 0.625, 0.129], ["Si", 0.375, 0.875, 0.129], ["Si", 0.625, 0.125, 0.129], ["Si", 0.875, 0.375, 0.129], ["Si", 0.625, 0.625, 0.129], ["Si", 0.875, 0.875, 0.129], ["Si", 0.9999, 0.0025, 0.0841], ["Si", 0.2567, 0.2439, 0.0869], ["Si", 0.0011, 0.4991, 0.0864], ["Si", 0.2489, 0.753, 0.0832], ["Si", 0.5005, 0.0012, 0.0853], ["Si", 0.7537, 0.2479, 0.083], ["Si", 0.5012, 0.5013, 0.086], ["Si", 0.7535, 0.748, 0.0882], ["Si", 0.1264, 0.367, 0.0471], ["Si", 0.3867, 0.1311, 0.04], ["Si", 0.1263, 0.8841, 0.0384], ["Si", 0.3807, 0.628, 0.0415], ["Si", 0.6291, 0.3804, 0.0418], ["Si", 0.8815, 0.1254, 0.0369], ["Si", 0.6333, 0.8753, 0.0465], ["Si", 0.8805, 0.6302, 0.0444], ["Si", 0.0355, 0.2349, 0.9963], ["Si", 0.2449, 0.0274, 0.9971], ["Si", 0.971, 0.779, 0.9992], ["Si", 0.2639, 0.4769, 0.0067], ["Si", 0.4846, 0.2885, 0.9963], ["Si", 0.7605, 0.9808, 0.9989], ["Si", 0.5376, 0.7326, 0.0027], ["Si", 0.743, 0.5217, 0.0012], ["O", 0.6339, 0.2152, 0.8796], ["O", 0.5236, 0.909, 0.8033], ["O", 0.8796, 0.5468, 0.8698], ["La", 0.8238, 0.6652, 0.5875], ["La", 0.4695, 0.77, 0.7501], ["Al", 0.6171, 0.559, 0.8321], ["Al", 0.6993, 0.0881, 0.9092], ["O", 0.3374, 0.3473, 0.5539], ["O", 0.2844, 0.1918, 0.6832], ["O", 0.6432, 0.7845, 0.5409], ["La", 0.1818, 0.2532, 0.9031], ["Al", 0.1612, 0.7034, 0.7758], ["O", 0.2339, 0.9756, 0.7368], ["Al", 0.321, 0.0391, 0.6959], ["O", 0.4859, 0.4797, 0.4843], ["O", 0.5406, 0.3236, 0.798], ["O", 0.5851, 0.2551, 0.6695], ["La", 0.3992, 0.2912, 0.6344], ["Al", 0.3023, 0.4641, 0.7389], ["O", 0.0662, 0.3466, 0.5401], ["O", 0.6714, 0.9657, 0.8733], ["O", 0.1593, 0.4161, 0.7165], ["O", 0.7219, 0.5197, 0.7924], ["O", 0.0544, 0.6145, 0.8052], ["O", 0.6955, 0.7738, 0.7364], ["La", 0.1078, 0.6055, 0.6834], ["O", 0.8025, 0.2708, 0.557], ["O", 0.4291, 0.8457, 0.8786], ["O", 0.1889, 0.5142, 0.965], ["O", 0.3617, 0.3739, 0.9895], ["O", 0.9926, 0.988, 0.4829], ["O", 0.9329, 0.7778, 0.864], ["Al", 0.3255, 0.8136, 0.6347], ["O", 0.2094, 0.7026, 0.627], ["Al", 0.855, 0.5373, 0.6851], ["Al", 0.0398, 0.4992, 0.5225], ["O", 0.1461, 0.1354, 0.9804], ["O", 0.8533, 0.1309, 0.9054], ["La", 0.5435, 0.6095, 0.6418], ["La", 0.7224, 0.4171, 0.517], ["O", 0.385, 0.359, 0.8732], ["O", 0.9049, 0.6771, 0.6602], ["Al", 0.418, 0.3343, 0.5071], ["La", 0.8567, 0.3452, 0.8992], ["O", 0.8563, 0.8688, 0.9804], ["Al", 0.6068, 0.1077, 0.6924], ["O", 0.5354, 0.2835, 0.9485], ["O", 0.2627, 0.7353, 0.4822], ["O", 0.9205, 0.5458, 0.7353], ["Al", 0.0087, 0.6361, 0.8583], ["La", 0.9656, 0.1356, 0.555], ["Al", 0.8642, 0.1235, 0.7517], ["O", 0.7012, 0.5024, 0.6794], ["O", 0.2668, 0.9611, 0.6477], ["O", 0.0594, 0.5331, 0.4689], ["O", 0.6608, 0.714, 0.8511], ["La", 0.343, 0.6249, 0.8613], ["O", 0.0364, 0.3144, 0.8554], ["O", 0.6888, 0.0242, 0.6547], ["O", 0.4176, 0.1017, 0.6002], ["La", 0.0708, 0.251, 0.673], ["La", 0.5835, 0.9546, 0.5942], ["O", 0.1557, 0.0674, 0.8777], ["O", 0.7054, 0.1479, 0.7354], ["Al", 0.1491, 0.6436, 0.9378], ["O", 0.2832, 0.3999, 0.7902], ["O", 0.261, 0.6233, 0.7411], ["O", 0.6437, 0.632, 0.9869], ["La", 0.8025, 0.8644, 0.6833], ["O", 0.4777, 0.0256, 0.709], ["Al", 0.2622, 0.0501, 0.5981], ["O", 0.63, 0.6316, 0.4494], ["La", 0.0927, 0.8241, 0.5218], ["La", 0.8368, 0.6896, 0.7838], ["Al", 0.3913, 0.3123, 0.8185], ["O", 0.6794, 0.0358, 0.9608], ["O", 0.8322, 0.0912, 0.8044], ["O", 0.8797, 0.3842, 0.4438], ["O", 0.8881, 0.5417, 0.533], ["O", 0.2706, 0.7604, 0.8104], ["O", 0.2013, 0.4397, 0.6178], ["La", 0.9539, 0.0009, 0.8586], ["La", 0.279, 0.9769, 0.8261], ["O", 0.894, 0.8434, 0.5518], ["La", 0.6236, 0.3903, 0.7374], ["O", 0.4822, 0.6064, 0.8056], ["O", 0.1653, 0.9763, 0.5615], ["O", 0.4214, 0.759, 0.6754], ["O", 0.9279, 0.1684, 0.6245], ["Al", 0.1905, 0.3332, 0.5737], ["O", 0.3211, 0.2904, 0.4667], ["O", 0.0752, 0.9515, 0.8011], ["O", 0.2778, 0.7307, 0.9293], ["O", 0.9373, 0.4272, 0.6557], ["O", 0.6769, 0.4992, 0.5871], ["O", 0.0119, 0.7125, 0.9547], ["O", 0.675, 0.7721, 0.6302], ["O", 0.8015, 0.4906, 0.9552], ["O", 0.7183, 0.025, 0.5328], ["Al", 0.3811, 0.85, 0.9323], ["O", 0.1387, 0.1372, 0.4453], ["O", 0.0632, 0.776, 0.7379], ["O", 0.7491, 0.215, 0.4714], ["O", 0.3831, 0.1533, 0.8201], ["O", 0.1363, 0.5893, 0.8858], ["O", 0.4004, 0.5831, 0.5831], ["O", 0.1376, 0.6028, 0.5502], ["Al", 0.5359, 0.3384, 0.896], ["O", 0.4337, 0.455, 0.7065], ["La", 0.4521, 0.7027, 0.5263], ["Al", 0.2409, 0.5794, 0.592], ["Al", 0.7653, 0.873, 0.5184], ["La", 0.6113, 0.1136, 0.8095], ["O", 0.9505, 0.2546, 0.7401], ["Al", 0.5731, 0.8531, 0.8529], ["La", 0.0412, 0.3923, 0.7846], ["O", 0.5534, 0.2548, 0.5195], ["O", 0.4077, 0.8324, 0.5864], ["O", 0.0099, 0.3016, 0.9513], ["O", 0.6066, 0.4792, 0.8806], ["O", 0.9468, 0.0058, 0.7235], ["O", 0.5111, 0.7981, 0.958], ["O", 0.314, 0.9784, 0.9551], ["Al", 0.0794, 0.9373, 0.7467], ["Al", 0.6399, 0.1313, 0.4999], ["O", 0.7909, 0.8112, 0.4685], ["La", 0.7683, 0.3118, 0.6257], ["La", 0.782, 0.6858, 0.9148], ["O", 0.3986, 0.8749, 0.4422], ["O", 0.5506, 0.0381, 0.4686], ["O", 0.1806, 0.1941, 0.6016]]}, "structure_after_r2scan": {"lattice_angstrom": [[10.88, 0.0, 0.0], [0.0, 10.88, 0.0], [0.0, 0.0, 31.635]], "sites_fractional": [["Si", 0.0331, 0.0323, 0.436], ["Si", 0.2397, 0.2303, 0.4218], ["Si", 0.981, 0.4823, 0.427], ["Si", 0.2837, 0.7716, 0.4312], ["Si", 0.4827, 0.9832, 0.4254], ["Si", 0.7817, 0.27, 0.4275], ["Si", 0.5237, 0.5216, 0.4332], ["Si", 0.73, 0.7309, 0.4288], ["Si", 0.1227, 0.3744, 0.3852], ["Si", 0.3735, 0.1164, 0.3815], ["Si", 0.1268, 0.8758, 0.3922], ["Si", 0.3793, 0.6232, 0.3887], ["Si", 0.6251, 0.3729, 0.3896], ["Si", 0.8863, 0.1227, 0.3884], ["Si", 0.626, 0.8725, 0.3859], ["Si", 0.873, 0.6254, 0.3865], ["Si", 0.0003, 0.2494, 0.3426], ["Si", 0.2445, 0.9928, 0.3426], ["Si", 0.0017, 0.7527, 0.3457], ["Si", 0.251, 0.5009, 0.3446], ["Si", 0.5007, 0.2505, 0.344], ["Si", 0.7534, 0.0008, 0.345], ["Si", 0.5003, 0.7487, 0.3433], ["Si", 0.7476, 0.4989, 0.344], ["Si", 0.125, 0.125, 0.3009], ["Si", 0.375, 0.375, 0.3009], ["Si", 0.125, 0.625, 0.3009], ["Si", 0.375, 0.875, 0.3009], ["Si", 0.625, 0.125, 0.3009], ["Si", 0.875, 0.375, 0.3009], ["Si", 0.625, 0.625, 0.3009], ["Si", 0.875, 0.875, 0.3009], ["Si", 0.0, 0.0, 0.2579], ["Si", 0.25, 0.25, 0.2579], ["Si", 0.0, 0.5, 0.2579], ["Si", 0.25, 0.75, 0.2579], ["Si", 0.5, 0.0, 0.2579], ["Si", 0.75, 0.25, 0.2579], ["Si", 0.5, 0.5, 0.2579], ["Si", 0.75, 0.75, 0.2579], ["Si", 0.125, 0.375, 0.2149], ["Si", 0.375, 0.125, 0.2149], ["Si", 0.125, 0.875, 0.2149], ["Si", 0.375, 0.625, 0.2149], ["Si", 0.625, 0.375, 0.2149], ["Si", 0.875, 0.125, 0.2149], ["Si", 0.625, 0.875, 0.2149], ["Si", 0.875, 0.625, 0.2149], ["Si", 0.0, 0.25, 0.172], ["Si", 0.25, 0.0, 0.172], ["Si", 0.0, 0.75, 0.172], ["Si", 0.25, 0.5, 0.172], ["Si", 0.5, 0.25, 0.172], ["Si", 0.75, 0.0, 0.172], ["Si", 0.5, 0.75, 0.172], ["Si", 0.75, 0.5, 0.172], ["Si", 0.125, 0.125, 0.129], ["Si", 0.375, 0.375, 0.129], ["Si", 0.125, 0.625, 0.129], ["Si", 0.375, 0.875, 0.129], ["Si", 0.625, 0.125, 0.129], ["Si", 0.875, 0.375, 0.129], ["Si", 0.625, 0.625, 0.129], ["Si", 0.875, 0.875, 0.129], ["Si", 0.9973, 0.0031, 0.0849], ["Si", 0.2537, 0.2457, 0.0866], ["Si", 0.9996, 0.5005, 0.0867], ["Si", 0.246, 0.7538, 0.0837], ["Si", 0.4962, 0.0043, 0.0859], ["Si", 0.7499, 0.2504, 0.0837], ["Si", 0.4988, 0.5015, 0.0856], ["Si", 0.7504, 0.75, 0.089], ["Si", 0.12, 0.3665, 0.0468], ["Si", 0.3799, 0.1297, 0.0394], ["Si", 0.1213, 0.884, 0.0389], ["Si", 0.3714, 0.625, 0.0416], ["Si", 0.6251, 0.3793, 0.0408], ["Si", 0.8727, 0.1237, 0.0388], ["Si", 0.6257, 0.8758, 0.0483], ["Si", 0.8743, 0.6291, 0.0457], ["Si", 0.0201, 0.2343, 0.9983], ["Si", 0.2323, 0.0306, 0.9968], ["Si", 0.9631, 0.7781, 0.0017], ["Si", 0.259, 0.4708, 0.0053], ["Si", 0.4806, 0.2829, 0.9961], ["Si", 0.7518, 0.979, 0.0006], ["Si", 0.5265, 0.7351, 0.0055], ["Si", 0.7342, 0.5286, 0.0016], ["O", 0.5526, 0.1465, 0.877], ["O", 0.5097, 0.8816, 0.8056], ["O", 0.8485, 0.5632, 0.8694], ["La", 0.8166, 0.658, 0.5923], ["La", 0.4424, 0.7282, 0.7538], ["Al", 0.5904, 0.5269, 0.8371], ["Al", 0.6639, 0.0651, 0.9078], ["O", 0.2982, 0.3253, 0.5391], ["O", 0.2732, 0.1906, 0.6581], ["O", 0.6103, 0.7771, 0.5353], ["La", 0.1452, 0.2708, 0.9036], ["Al", 0.135, 0.7131, 0.7802], ["O", 0.1509, 0.0426, 0.7137], ["Al", 0.2856, 0.0475, 0.6835], ["O", 0.4797, 0.48, 0.4828], ["O", 0.5051, 0.3034, 0.7958], ["O", 0.555, 0.2587, 0.6605], ["La", 0.3951, 0.2714, 0.6076], ["Al", 0.2787, 0.4628, 0.7426], ["O", 0.0263, 0.3301, 0.5324], ["O", 0.6703, 0.9192, 0.8805], ["O", 0.1459, 0.4165, 0.7139], ["O", 0.6934, 0.5016, 0.7953], ["O", 0.0241, 0.6229, 0.8066], ["O", 0.6602, 0.7452, 0.739], ["La", 0.0858, 0.6165, 0.689], ["O", 0.7634, 0.2599, 0.5594], ["O", 0.4076, 0.841, 0.8821], ["O", 0.1807, 0.5012, 0.963], ["O", 0.3624, 0.3742, 0.9877], ["O", 0.9885, 0.9901, 0.4827], ["O", 0.9198, 0.7906, 0.8664], ["Al", 0.3042, 0.788, 0.6364], ["O", 0.2004, 0.6611, 0.6295], ["Al", 0.8338, 0.54, 0.6877], ["Al", 0.0198, 0.4886, 0.5212], ["O", 0.134, 0.1402, 0.9817], ["O", 0.8002, 0.1441, 0.8972], ["La", 0.5181, 0.5989, 0.6417], ["La", 0.7049, 0.4202, 0.5192], ["O", 0.3548, 0.3322, 0.873], ["O", 0.8817, 0.6866, 0.6667], ["Al", 0.4052, 0.3325, 0.4991], ["La", 0.8219, 0.3583, 0.9003], ["O", 0.8501, 0.869, 0.9828], ["Al", 0.5663, 0.114, 0.6864], ["O", 0.5308, 0.2645, 0.9484], ["O", 0.2513, 0.7208, 0.4783], ["O", 0.897, 0.5427, 0.7384], ["Al", 0.9854, 0.6427, 0.8601], ["La", 0.9192, 0.1203, 0.5522], ["Al", 0.8238, 0.1256, 0.7486], ["O", 0.6825, 0.4982, 0.6807], ["O", 0.2514, 0.941, 0.6395], ["O", 0.0419, 0.5406, 0.4691], ["O", 0.6186, 0.6824, 0.859], ["La", 0.3184, 0.6232, 0.8646], ["O", 0.9994, 0.3252, 0.8547], ["O", 0.65, 0.0177, 0.6525], ["O", 0.3954, 0.0672, 0.5836], ["La", 0.0671, 0.2503, 0.6692], ["La", 0.5637, 0.933, 0.5913], ["O", 0.1127, 0.0813, 0.8812], ["O", 0.6671, 0.1503, 0.7299], ["Al", 0.1314, 0.6359, 0.94], ["O", 0.2469, 0.3846, 0.7907], ["O", 0.2293, 0.6175, 0.7491], ["O", 0.6338, 0.6385, 0.989], ["La", 0.7558, 0.8592, 0.6872], ["O", 0.4344, 0.0408, 0.7054], ["Al", 0.2419, 0.0097, 0.5856], ["O", 0.6307, 0.6245, 0.4473], ["La", 0.0607, 0.7927, 0.5119], ["La", 0.8013, 0.6742, 0.7885], ["Al", 0.3563, 0.294, 0.817], ["O", 0.6714, 0.0268, 0.9615], ["O", 0.7866, 0.0973, 0.8015], ["O", 0.8718, 0.385, 0.4438], ["O", 0.8734, 0.5445, 0.5335], ["O", 0.2472, 0.7635, 0.8151], ["O", 0.1754, 0.3858, 0.6082], ["La", 0.9188, 0.0167, 0.8541], ["La", 0.2474, 0.9751, 0.8396], ["O", 0.8674, 0.8373, 0.5526], ["La", 0.5991, 0.3848, 0.7383], ["O", 0.4506, 0.5719, 0.8124], ["O", 0.1864, 0.8885, 0.5546], ["O", 0.39, 0.7456, 0.6815], ["O", 0.9148, 0.1738, 0.6235], ["Al", 0.1562, 0.2931, 0.561], ["O", 0.3312, 0.2985, 0.4534], ["O", 0.0644, 0.976, 0.7986], ["O", 0.2601, 0.7246, 0.9334], ["O", 0.9221, 0.444, 0.6547], ["O", 0.6645, 0.4992, 0.588], ["O", 0.9992, 0.7091, 0.9574], ["O", 0.6571, 0.7595, 0.6298], ["O", 0.7891, 0.5056, 0.9547], ["O", 0.7009, 0.0164, 0.5303], ["Al", 0.3626, 0.8448, 0.9358], ["O", 0.1399, 0.1372, 0.4445], ["O", 0.0628, 0.7936, 0.7389], ["O", 0.7392, 0.2175, 0.4735], ["O", 0.3407, 0.135, 0.8124], ["O", 0.1107, 0.5876, 0.8875], ["O", 0.3807, 0.5305, 0.5852], ["O", 0.1258, 0.5806, 0.5498], ["Al", 0.5038, 0.2939, 0.8943], ["O", 0.4227, 0.4849, 0.7185], ["La", 0.4159, 0.6834, 0.5292], ["Al", 0.2187, 0.5372, 0.5925], ["Al", 0.7414, 0.8595, 0.5173], ["La", 0.5655, 0.0926, 0.8016], ["O", 0.9189, 0.2511, 0.7372], ["Al", 0.5519, 0.8333, 0.8564], ["La", 0.0135, 0.3862, 0.7828], ["O", 0.5335, 0.2565, 0.5204], ["O", 0.4116, 0.7791, 0.5948], ["O", 0.9789, 0.297, 0.9539], ["O", 0.5987, 0.418, 0.878], ["O", 0.8925, 0.9904, 0.7278], ["O", 0.4946, 0.8018, 0.9615], ["O", 0.2935, 0.9786, 0.9536], ["Al", 0.0471, 0.9574, 0.7437], ["Al", 0.6247, 0.1339, 0.5007], ["O", 0.7909, 0.8006, 0.4689], ["La", 0.7562, 0.3136, 0.6287], ["La", 0.7674, 0.7134, 0.9164], ["O", 0.3891, 0.8753, 0.4427], ["O", 0.5363, 0.0511, 0.466], ["O", 0.1441, 0.1392, 0.577]]}, "definitions": "The barrier for holes is the channel's valence edge less the insulator's, and that for electrons is the insulator's conduction edge less the channel's. By our own rule, the glass's valence edge passes over one filled level for every 20 anions, which in oxides usually puts it 0.2 to 0.7 eV under the highest, and with nitrogen can put it further. Its conduction edge passes over up to as many empty levels that are spread over fewer than ten atoms.", "run_times": ["r²SCAN and HSE06 on the channel's crystal in our DFT code (8 atoms): 26 s on 16 vCPUs (Intel Xeon).", "melt, quench and vibrations of the glass with PET-MAD, 6 runs (105 atoms): 854 to 948 s each on 4 vCPUs (Intel Xeon).", "r²SCAN relaxation of the glass in our DFT code, 6 runs (105 atoms): 147 to 746 s each on 16 vCPUs (AMD EPYC, Intel Xeon).", "levels of the glass in our DFT code, once with HSE06 and twice with dielectric-dependent PBE0, 6 runs (105 atoms): 318 to 396 s each on 16 vCPUs (AMD EPYC, Intel Xeon).", "melt and quench of the insulator on the channel with PET-MAD, 10 runs (219 atoms): 588 to 718 s each on 16 vCPUs (Intel Xeon).", "r²SCAN relaxation of the stack in our DFT code, 10 runs (219 atoms): 97 to 202 s each on 16 vCPUs (AMD EPYC, Intel Xeon)."]}